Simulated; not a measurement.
{"formula": "Na2SrTa2O7", "space_group": "I4/mmm", "property": "orbital make-up of the electronic states", "method": {"name": "r²SCAN, with Löwdin's projections of the states", "program": "our DFT code", "known_error": "In our tests on 61 crystals, our DFT code and VASP agreed within 0.05 eV on a centre and 1 point on a share nine times in ten, but another choice of orbitals often changes a share by 10 to 60% of itself, and typically moves a centre by 0.1 eV, or by 0.3 for an early metal's d and 0.7 for a metal's p."}, "notes": ["Our DFT code projects the states on free atoms' orbitals, made orthogonal by Löwdin's method, and our own script averages over energy, so counts and shares are approximate.", "A shell's centre is the mean energy of the middle 80% of its filled states, over all its element's atoms, and its marks are the means around their 10% and 90% points. Its count includes its share of the bonds, so a formally empty shell has one too.", "What a shell has below the lowest energy that is counted, as in the 2s bands of N, O and F, is left out, so its count can be short.", "Energies are from the valence-band top, and states are counted down to −12 eV. A shell may have gaps between its marks, so its centre is a mean and needn't be a level. Weight in a distant band can pull a mark far out, and the centre too.", "The shares of the highest filled and the lowest empty state are means over any states that are degenerate with them. Those within 0.3 eV can differ, since a flatter band nearby can outweigh that state.", "The rest of the states lies in shells that aren't named, such as most elements' outer s, or in no orbital, as between the atoms. Most metals' empty p shells aren't projected on, so their neighbours' counts and shares take in part of that weight.", "The empty d shell of Sr is projected on for the shares, and not for the counts.", "The d shell of Sr is wide enough to take in part of the neighbours' states, so its weight in the filled states can be too high.", "These states are calculated without spin–orbit coupling, which would split Ta 5d.", "The remaining notes are on the crystal's structure and ground state.", "The gap in r²SCAN is typically 20 to 30% too narrow, by our tests."], "structure": {"cell": {"a": 3.95, "c": 20.48}, "sites": [["Na", "4e", 0, 0, 0.1966], ["Sr", "2a", 0, 0, 0], ["Ta", "4e", 0, 0, 0.3963], ["O", "2b", 0, 0, 0.5], ["O", "4e", 0, 0, 0.3063], ["O", "8g", 0, 0.5, 0.0939]], "relaxed_in": "r²SCAN", "starting_structure": "a calculated one, made by putting other elements into a structure from the Materials Project or the Crystallography Open Database and relaxing it with the learned potential PET-OMat"}, "values": {"filled_shells": {"Ta 5d": {"electrons_per_atom": 2.4, "centre_eV": -3.79, "lower_mark_eV": -5.3, "upper_mark_eV": -1.9}, "O 2p": {"electrons_per_atom": 5.0, "centre_eV": -2.28, "lower_mark_eV": -4.6, "upper_mark_eV": -0.6}}, "shares_within_0.3_eV_of_the_valence_band_top_percent": {"O 2p": 97, "Sr 4d": 1, "the rest": 1}, "shares_within_0.3_eV_of_the_conduction_band_bottom_percent": {"Ta 5d": 95, "O 2p": 3, "Sr 4d": 2, "the rest": 1}, "shares_of_the_highest_filled_state_percent": {"O 2p": 99, "the rest": 1}, "shares_of_the_lowest_empty_state_percent": {"Ta 5d": 97, "Sr 4d": 3}}, "ground_state": {"method": "r²SCAN", "program": "our DFT code", "energy_above_hull_meV_per_atom": 16, "magnetic_order": "none"}, "run_times": {"this_property": ["Our DFT code, r²SCAN single point with density of states, 2 runs (12 atoms, 7×7×7 k-mesh, 14×14×14 k-mesh for the density of states): 25 to 29 s each on 16 vCPUs (Intel Xeon).", "Of these, the runs added for the analysis of the shells (methods run: r²SCAN) used 7.7 vCPU-minutes.", "Of these, the runs added for the analysis of the band edges (methods run: r²SCAN) used 6.7 vCPU-minutes.", "A calculation may also rest on runs that weren't added for it."]}}